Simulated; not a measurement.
{"formula": "CsK2PtO2", "space_group": "Pnnm", "property": "magnetic ordering temperature, exchange couplings and magnons", "method": {"name": "r²SCAN+rVV10 fit to collinear orders' energies, with a classical Monte Carlo", "program": "The DFT code and UppASD 6.0.2", "known_error": "On insulators in our tests, it came within a quarter of the measured ordering temperature for 8 of 17, and was mostly too high."}, "notes": ["These values belong to the calculated collinear order, which may well not be the real one, and another order would have others.", "The couplings are from the energies of collinear orders, with the relaxed crystal held. 11 runs were made, in cells of up to 24 atoms. The k-meshes have 40 to 105 points.", "The model leaves out anisotropy, which can hold a collinear order against a small gain.", "The Curie–Weiss temperature is much rougher than an ordering temperature, and can have the wrong sign where couplings compete.", "A coupling's neighbours are the number of such pairs that an atom of its first site has, on average.", "With the same couplings, quantum spins S would have mean-field and Curie–Weiss temperatures (S + 1)/S times as large as these classical ones.", "The values leave out spin–orbit coupling.", "The remaining notes are on the crystal's structure and ground state.", "Without a U, the gap in r²SCAN+rVV10 of a compound with moments on an open d shell can be several times too narrow.", "The magnetic orders were compared without spin–orbit coupling, which is strong on Pt, and can change which is lowest.", "r²SCAN+rVV10 can choose the wrong magnetic order, or give one to a crystal that really has none."], "caution": "Some of these results are doubtful; see the notes after them.", "structure": {"cell": {"a": 6, "b": 10.137, "c": 4.652}, "sites": [["Cs", "2a", 0, 0, 0], ["K", "4g", 0.4215, 0.2264, 0], ["Pt", "2c", 0, 0.5, 0], ["O", "4g", 0.2264, 0.636, 0]], "relaxed_in": "r²SCAN+rVV10", "starting_structure": "a calculated one from the Open Quantum Materials Database"}, "values": {"curie_temperature_K": null, "mean_field_temperature_K": null, "curie_weiss_temperature_K": 0.87, "model_keeps_the_order": false, "magnon_bandwidth_meV": null, "mean_spins_with_what_they_induce_μB": {"Pt": 1.0}, "chief_couplings": [{"pair": "Pt–Pt", "distance_Å": 4.65, "neighbours": 2, "J_meV": -0.09}, {"pair": "Pt–Pt", "distance_Å": 6.0, "neighbours": 2, "J_meV": 0.06}, {"pair": "Pt–Pt", "distance_Å": 6.33, "neighbours": 8, "J_meV": 0.01}, {"pair": "Pt–Pt", "distance_Å": 7.59, "neighbours": 4, "J_meV": 0.06}]}, "ground_state": {"method": "r²SCAN+rVV10", "program": "dft", "energy_above_hull_meV_per_atom": 2, "magnetic_order": "ferromagnetic", "kind_of_order_is_decided_in_this_method": false}, "notes_on_the_results": {"notes": ["They are fitted to E = −Σ J e·e over pairs of unit vectors, so a positive J favours parallel spins. There are 4 couplings, out to 7.6 Å, which take in those of longer bonds. The fit misses the energies by 0.00 meV per spin, where those energies span 0.41 meV per spin.", "All of one atom's couplings add up to: Pt +0.23 meV.", "Cooled in UppASD, the model ends in a spiral or canted state, 0.03 meV per spin below this order. That gain is 21.4% of the cooled state's energy. In that state the Pt–Pt pairs at 4.65 Å that are parallel in this order have a mean cosine of −1.00, and the Pt–Pt pairs at 6.00 Å that are parallel in this order have a mean cosine of −1.00.", "In a classical Monte Carlo (UppASD) the cooled state orders at 0.54 K, against 1.1 K in mean field. Since that state isn't the collinear order that was calculated, neither of its temperatures is given as a value. In one direction its order has next to no stiffness, since its layers or chains are hardly coupled or since couplings cancel, and a lone layer or chain of such spins never quite orders. So the Monte Carlo's figure is only an estimate: the temperature at which the order spreads across the finite sample that was simulated, or across one of its layers. Whether and where the real crystal orders would depend on its anisotropy and on quantum fluctuations, which are left out.", "The remaining notes are on the crystal's structure and ground state.", "The magnetic order is undecided, since the lowest states are too close to rank with confidence."]}, "run_times": {"this_property": ["r²SCAN+rVV10 single point, 11 runs (spin-polarised): from 6 s (12 atoms, 105 k-points) to 36 s (24 atoms, 54 k-points) on 16 vCPUs, summing to 4.3 min.", "UppASD, classical Heisenberg Monte Carlo temperature scan with the model's ground state (2 spins and 16 couplings per cell, supercells of some thousands of spins): 61 s on 16 vCPUs (Intel Xeon).", "Together these used 85 vCPU-minutes."]}}